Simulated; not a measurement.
{"formula": "MnIn2F6", "space_group": "P-1", "property": "shifts of the vibrations at Γ with pressure", "method": {"name": "harmonic modes at Γ, from force constants by displacements in r²SCAN+U, in cells with 2% less and more volume, with the shape and atoms relaxed, in the same magnetic order", "program": "The DFT code, with our own scripts for the modes and their slopes", "known_error": "We haven't tested a magnet's slopes against measurement, but in 14 insulators without moments, half of 62 measured slopes, all under 10 cm⁻¹ per GPa, were met within 0.4."}, "notes": ["A Grüneisen parameter is −d ln ν/d ln V, and a slope is that times the frequency over the bulk modulus, both at zero pressure and 0 K.", "In our tests, two codes' Grüneisen parameters differed by up to 0.15 for lines above 170 cm⁻¹, and mostly by up to 0.4 for those from 90 to 150, and none under 90 was compared. For a line near 90 cm⁻¹ that pressure softens fast, they were −5.9 and −4.4.", "Polar modes are taken at their transverse frequencies.", "The cell's angles change too, so the axes' changes needn't add up to the volume's.", "The remaining notes are on the crystal's structure and ground state.", "In our tests on five chlorides and bromides, the gap in r²SCAN with a U was up to 1.5 eV too narrow. We have tested no fluoride, whose gap may be several eV too narrow.", "r²SCAN+U can choose the wrong magnetic order, or give one to a crystal that really has none."], "structure": {"cell": {"a": 4.847, "b": 4.965, "c": 5.698, "alpha": 111.42, "beta": 101.65, "gamma": 89.95}, "sites": [["Mn", "1a", 0, 0, 0], ["In", "2i", 0.4217, 0.3777, 0.6549], ["F", "2i", 0.0629, 0.5995, 0.7636], ["F", "2i", 0.241, 0.9535, 0.3482], ["F", "2i", 0.3626, 0.24, 0.952]], "relaxed_in": "r²SCAN+U (U = 1.7 eV on Mn)", "starting_structure": "a calculated one from the Alexandria database"}, "values": {"highest_mode_slope_cm-1_per_GPa": 2.6, "highest_mode_gruneisen_parameter": 0.3, "least_gruneisen_parameter_of_modes_from_50_cm-1": -1.2, "modes": [{"frequency_cm-1": 77, "symmetry": "Ag", "allowed_in": "Raman", "gruneisen_parameter": 0.4, "slope_cm-1_per_GPa": 0.5, "kinetic_energy_and_motion": "In 92%"}, {"frequency_cm-1": 95, "symmetry": "Au", "allowed_in": "infrared", "gruneisen_parameter": 0.0, "slope_cm-1_per_GPa": 0.0, "kinetic_energy_and_motion": "F 81%"}, {"frequency_cm-1": 127, "symmetry": "Au", "allowed_in": "infrared", "gruneisen_parameter": 2.2, "slope_cm-1_per_GPa": 5.2, "kinetic_energy_and_motion": "F 51%, Mn 25%, In 24%"}, {"frequency_cm-1": 130, "symmetry": "Ag", "allowed_in": "Raman", "gruneisen_parameter": 1.8, "slope_cm-1_per_GPa": 4.4, "kinetic_energy_and_motion": "F 69%, In 31%"}, {"frequency_cm-1": 131, "symmetry": "Au", "allowed_in": "infrared", "gruneisen_parameter": -1.2, "slope_cm-1_per_GPa": -2.8, "kinetic_energy_and_motion": "F 47%, Mn 40%"}, {"frequency_cm-1": 145, "symmetry": "Ag", "allowed_in": "Raman", "gruneisen_parameter": 1.8, "slope_cm-1_per_GPa": 4.7, "kinetic_energy_and_motion": "F 53%, In 47%"}, {"frequency_cm-1": 161, "symmetry": "Au", "allowed_in": "infrared", "gruneisen_parameter": 2.1, "slope_cm-1_per_GPa": 6.1, "kinetic_energy_and_motion": "Mn 56%, F 24%, In 20%"}, {"frequency_cm-1": 188, "symmetry": "Au", "allowed_in": "infrared", "gruneisen_parameter": 0.97, "slope_cm-1_per_GPa": 3.3, "kinetic_energy_and_motion": "F 55%, Mn 39%"}, {"frequency_cm-1": 195, "symmetry": "Au", "allowed_in": "infrared", "gruneisen_parameter": 0.66, "slope_cm-1_per_GPa": 2.4, "kinetic_energy_and_motion": "F 71%, In 20%; stretches In–F"}, {"frequency_cm-1": 196, "symmetry": "Ag", "allowed_in": "Raman", "gruneisen_parameter": 1.66, "slope_cm-1_per_GPa": 6.0, "kinetic_energy_and_motion": "F 78%, In 22%"}, {"frequency_cm-1": 215, "symmetry": "Ag", "allowed_in": "Raman", "gruneisen_parameter": 0.92, "slope_cm-1_per_GPa": 3.6, "kinetic_energy_and_motion": "In 61%, F 39%"}, {"frequency_cm-1": 241, "symmetry": "Au", "allowed_in": "infrared", "gruneisen_parameter": 0.88, "slope_cm-1_per_GPa": 3.9, "kinetic_energy_and_motion": "F 86%"}, {"frequency_cm-1": 243, "symmetry": "Ag", "allowed_in": "Raman", "gruneisen_parameter": 0.51, "slope_cm-1_per_GPa": 2.3, "kinetic_energy_and_motion": "F 95%"}, {"frequency_cm-1": 249, "symmetry": "Au", "allowed_in": "infrared", "gruneisen_parameter": 1.56, "slope_cm-1_per_GPa": 7.1, "kinetic_energy_and_motion": "F 74%, Mn 20%; stretches In–F"}, {"frequency_cm-1": 253, "symmetry": "Ag", "allowed_in": "Raman", "gruneisen_parameter": 1.04, "slope_cm-1_per_GPa": 4.8, "kinetic_energy_and_motion": "F 81%, In 19%"}, {"frequency_cm-1": 272, "symmetry": "Ag", "allowed_in": "Raman", "gruneisen_parameter": 1.53, "slope_cm-1_per_GPa": 7.7, "kinetic_energy_and_motion": "F 97%; stretches In–F"}, {"frequency_cm-1": 274, "symmetry": "Au", "allowed_in": "infrared", "gruneisen_parameter": 1.62, "slope_cm-1_per_GPa": 8.2, "kinetic_energy_and_motion": "F 82%; stretches Mn–F and In–F"}, {"frequency_cm-1": 277, "symmetry": "Ag", "allowed_in": "Raman", "gruneisen_parameter": 1.0, "slope_cm-1_per_GPa": 5.1, "kinetic_energy_and_motion": "F 94%"}, {"frequency_cm-1": 296, "symmetry": "Au", "allowed_in": "infrared", "gruneisen_parameter": 1.04, "slope_cm-1_per_GPa": 5.7, "kinetic_energy_and_motion": "F 72%, Mn 19%; stretches In–F"}, {"frequency_cm-1": 338, "symmetry": "Ag", "allowed_in": "Raman", "gruneisen_parameter": 0.99, "slope_cm-1_per_GPa": 6.2, "kinetic_energy_and_motion": "F 98%; stretches In–F and Mn–F"}, {"frequency_cm-1": 370, "symmetry": "Ag", "allowed_in": "Raman", "gruneisen_parameter": 0.72, "slope_cm-1_per_GPa": 4.9, "kinetic_energy_and_motion": "F 92%; stretches In–F"}, {"frequency_cm-1": 371, "symmetry": "Au", "allowed_in": "infrared", "gruneisen_parameter": 0.91, "slope_cm-1_per_GPa": 6.2, "kinetic_energy_and_motion": "F 92%; stretches In–F"}, {"frequency_cm-1": 450, "symmetry": "Au", "allowed_in": "infrared", "gruneisen_parameter": 0.07, "slope_cm-1_per_GPa": 0.6, "kinetic_energy_and_motion": "F 78%, Mn 21%; stretches Mn–F"}, {"frequency_cm-1": 475, "symmetry": "Ag", "allowed_in": "Raman", "gruneisen_parameter": 0.3, "slope_cm-1_per_GPa": 2.6, "kinetic_energy_and_motion": "F 95%; stretches In–F and Mn–F"}], "bulk_modulus_GPa": 54, "percent_change_of_axes_for_1_percent_of_volume": {"a": 0.77, "b": 0.1, "c": 0.13}}, "ground_state": {"method": "r²SCAN+U", "program": "dft", "energy_above_hull_meV_per_atom": 4, "magnetic_order": "antiferromagnetic"}, "notes_on_the_results": {"notes": ["A separate calculation of its harmonic spectrum, by frozen waves, found no imaginary mode at its own wavevectors."]}, "run_times": {"this_property": ["r²SCAN+U relaxation in a fixed cell, 11 runs (18 atoms, 168 k-points, spin-polarised): from 27 s (1 step) to 59 s (5 steps) on 16 vCPUs (AMD EPYC), summing to 8.1 min.", "r²SCAN+U finite-difference Γ-point phonons with their ground state, 3 runs (18 atoms, 72 k-points, spin-polarised): 3.2 to 6.4 min each on 16 vCPUs, summing to 15 min.", "Together these used 6.1 vCPU-hours."]}}